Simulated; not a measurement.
{"formula": "C22H40N10O8", "space_group": "P-1", "property": "effective masses", "method": {"name": "r²SCAN+rVV10 without spin–orbit coupling or phonons, as the bare bands' conductivity masses, averaged over each edge's carriers at 300 K", "program": "The DFT code and BoltzTraP2 26.3.1"}, "notes": ["A carrier's mass is the harmonic mean over directions.", "The distance to the next band is the least at one k-point, among the states within 0.1 eV of the edge.", "A density-of-states mass gives the effective density of states at 300 K, and can lie under the conductivity mass where a band isn't parabolic.", "Values are capped at 50 mₑ. A heavier mass is only rough, and the interpolation's noise can make it far too light.", "Coordinates of k are in the reciprocal axes of the conventional cell.", "The remaining notes are on the crystal's structure and ground state.", "In a crystal of molecules, the gap in r²SCAN+rVV10 was typically 35 to 45% narrower than by G₀W₀ in our tests."], "values": {"electron_mass_mₑ": 9.9, "electron_masses_by_direction_mₑ": {"at 8° from c": 5.9, "at 7° from a": 11, "at 4° from the normal to the ac plane": 22}, "electron_density_of_states_mass_mₑ": 7.5, "effective_density_of_conduction_states_at_300_K_per_cm3": 5.2e+20, "conduction_bottom_at": "zone-boundary point k = (0, 0, 0.5)", "distance_to_the_next_conduction_band_eV": 0.0, "hole_mass_mₑ": 33, "hole_masses_by_direction_mₑ": {"at 3° from [1−10]": 20, "at 9° from [11−1]": 27, "at 12° from [101]": "over 50"}, "hole_density_of_states_mass_mₑ": 17, "effective_density_of_valence_states_at_300_K_per_cm3": 1.8e+21, "valence_top_at": "zone-boundary point k = (0, 0, 0.5)", "distance_to_the_next_valence_band_eV": 0.0}, "structure": {"cell": {"a": 6.992, "b": 10.692, "c": 10.909, "alpha": 62.63, "beta": 90.14, "gamma": 71.9}, "sites": [["C", "2i", -0.0074, 0.2427, 0.2956], ["C", "2i", 0.0208, 0.6903, 0.8494], ["C", "2i", 0.0579, 0.4321, 0.6994], ["C", "2i", 0.0556, 0.522, 0.5427], ["C", "2i", 0.1545, 0.2637, 0.7571], ["C", "2i", 0.1474, 0.27, 0.0913], ["C", "2i", 0.1771, 0.1366, 0.3815], ["C", "2i", 0.332, 0.1624, 0.1775], ["C", "2i", 0.3461, 0.0961, 0.3229], ["C", "2i", 0.4207, 0.8035, 0.985], ["C", "2i", 0.4671, 0.5617, 0.1659], ["H", "2i", 0.0178, 0.3584, 0.4903], ["H", "2i", 0.0463, 0.862, 0.2876], ["H", "2i", 0.0821, 0.9784, 0.324], ["H", "2i", 0.0968, 0.5426, 0.2773], ["H", "2i", 0.1389, 0.7278, 0.6577], ["H", "2i", 0.1446, 0.4642, 0.7564], ["H", "2i", 0.1637, 0.6072, 0.9173], ["H", "2i", 0.135, 0.3203, -0.0212], ["H", "2i", 0.212, 0.5065, 0.5219], ["H", "2i", 0.1861, 0.0849, 0.4943], ["H", "2i", 0.1806, 0.823, 0.0895], ["H", "2i", 0.1987, 0.9917, 0.962], ["H", "2i", 0.3462, 0.7631, 0.4534], ["H", "2i", 0.4194, 1.0039, 0.8246], ["H", "2i", 0.4287, 0.2709, 0.5682], ["H", "2i", 0.4581, 0.3529, 0.2877], ["H", "2i", 0.4671, 0.5034, 0.3694], ["H", "2i", 0.463, 0.405, 0.1087], ["H", "2i", 0.4891, 0.0111, 0.3888], ["H", "2i", 0.4981, 0.325, 0.7335], ["O", "2i", 0.0565, 0.1819, 0.8297], ["O", "2i", 0.0959, 0.874, 0.364], ["O", "2i", 0.3288, 0.2106, 0.7318], ["O", "2i", 0.4871, 0.702, 0.5043], ["N", "2i", 0.2665, 0.8778, 0.0255], ["N", "2i", 0.4573, 0.4303, 0.1886], ["N", "2i", 0.4555, 0.5912, 0.2729], ["N", "2i", 0.4958, 0.889, 0.8761], ["N", "2i", 0.4945, 0.6543, 0.0385]], "relaxed_in": "r²SCAN+rVV10", "starting_structure": "a measured one from the Crystallography Open Database"}, "ground_state": {"method": "r²SCAN+rVV10", "program": "dft", "energy_above_hull_meV_per_atom": 104, "magnetic_order": "none"}, "notes_on_the_results": {"notes": ["Holes, whose edge lies at the zone-boundary point k = (0, 0, 0.5): 20.5 mₑ at 3° from [1−10], 27.0 at 9° from [11−1] and 200 at 12° from [101], with a harmonic mean of 33.1. Their density-of-states mass, with all bands and valleys, is 17.2 mₑ. At the edge's own wavevector, the next band lies 0.02 eV lower. Among the states within 0.1 eV of the edge, that vertical distance falls to zero.", "The remaining notes are on the crystal's structure and ground state.", "Its volume ends 5% smaller than in the measured structure from which it began. The calculation leaves out thermal and zero-point expansion."], "on_the_method": {"known_error": "We have no test on crystals of molecules or on bands as narrow as its electrons' and holes', whose masses depend strongly on the functional, and whose real carriers often hop as small polarons."}}, "run_times": {"this_property": ["r²SCAN+rVV10 single point with band energies, 6 runs (80 atoms, 24 k-points): from 14 s (bands at 42 k-points) to 97 s (bands at 320 k-points) on 16 vCPUs, summing to 4.5 min.", "BoltzTraP2, band interpolation and Boltzmann transport (80 atoms, 7 bands, 352 irreducible k-points): 4 s on 4 vCPUs (AMD EPYC).", "Together these used 73 vCPU-minutes."]}}